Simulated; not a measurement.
{"formula": "Ga2Te2S", "space_group": "Cc", "property": "refractive index and optical absorption", "method": {"name": "r²SCAN+rVV10 by independent particles, moved to HSE06's gap, without excitons, local fields, phonons or spin–orbit coupling", "program": "dft", "known_error": "In our tests on 54 crystals with direct gaps over 1.2 eV, it missed the refractive index measured below the gap by 3% on average, while Abbe numbers were about a quarter too high, and absorption near the edge was often only half the measured."}, "notes": ["If p, d or f levels of Te form a band edge, spin–orbit coupling mixes them, which can shrink the spread between polarisations.", "The onsets share the error of HSE06's gap. In our tests on 150 semiconductors to which it gave 1 to 4 eV, HSE06 missed the measured gap by 0.3 eV on average, and was up to about 1 eV too narrow in ionic ones.", "The remaining notes are on the crystal's structure and ground state.", "Without spin–orbit coupling, a narrow gap in r²SCAN+rVV10 of a compound of Sb, Te, Hg or Tl can be too wide as well as too narrow."], "caution": "Some of these results are doubtful; see the notes after them.", "values": {"refractive_index_at_long_wavelengths": 3.04, "electronic_permittivity": 9.23, "refractive_index_at_589_nm": 3.33, "refractive_index_at_589_nm_by_polarisation": {"at 30° from c": 3.08, "along b": 3.31, "at 59° from a": 3.59}, "birefringence_at_long_wavelengths": 0.213, "birefringence_at_589_nm": 0.512, "abbe_number": null, "onset_of_direct_absorption_at_1_per_μm_eV": 1.2, "onset_above_band_gap_eV": 0.11, "onset_of_direct_absorption_at_10_per_μm_eV": 2.0, "direct_absorption_at_589_nm_per_μm": 12, "efficiency_of_an_ideal_solar_cell_0.5_μm_thick_by_direct_absorption_percent": 28.9}, "structure": {"cell": {"a": 12.154, "b": 6.879, "c": 7.505, "beta": 119.36}, "sites": [["Ga", "4a", 0, 0.0783, 0], ["Ga", "4a", 0.1486, 0.4117, 0.468], ["Te", "4a", 0.2884, 0.373, 0.8697], ["Te", "4a", 0.4371, 0.086, 0.3419], ["S", "4a", 0.1157, 0.0832, 0.3632]], "relaxed_in": "r²SCAN+rVV10", "starting_structure": "a calculated one from the Open Quantum Materials Database"}, "ground_state": {"method": "r²SCAN+rVV10", "program": "dft", "energy_above_hull_meV_per_atom": 67, "magnetic_order": "none"}, "notes_on_the_results": {"notes": ["Every transition is moved up by 0.39 eV, which makes the least direct gap 1.08 eV, as in HSE06. That is also its band gap.", "The transition across r²SCAN+rVV10's least direct gap, at Γ, is allowed: its Kane energy 2|p|²/m is 1.85 eV, as a mean over polarisations.", "Some polarisation reaches 1 per μm at 1.10 eV, and at 1.47 eV all of them do, a spread of 0.37 eV. The first polarisation lies at 7° from c and the last at 14° from a, 82° apart.", "Up to 8 eV, the mean ε₂, smoothed by 0.1 eV, has a peak of 12 at 4.4 eV.", "Light of 589 nm lies above the direct gap, so the index there is the real part of a complex one, which we haven't tested and which can change fast with the wavelength. The mean index doesn't rise from 656 nm to 486, where it is 3.41 and 3.35, so it has no Abbe number.", "Sunlight (AM1.5G) offers 44.5 mA/cm² above the band gap of 1.08 eV, of which a film 500 nm thick on a mirror, with no reflection at its front, absorbs 39.7. With only the radiative loss of a perfect absorber with that gap, a film's efficiency would be 28.9%.", "Spin–orbit coupling, which is left out, narrows the least direct gap by 0.05 eV, and may move the onsets by as much.", "The remaining notes are on the crystal's structure and ground state.", "Another structure of this formula, one from OQMD in space group Cc too but with its atoms arranged differently, lies 35 meV per atom below the crystal."]}, "run_times": {"this_property": ["HSE06 single point with band energies (10 atoms, 60 k-points, bands at 5 k-points): 66 s on 16 vCPUs (Intel Xeon).", "r²SCAN+rVV10 single point with independent-particle optics (10 atoms, 120 k-points, 60-point k-mesh for the optics, 114 bands, k·p interpolation between the k-points): 1.7 min on 4 vCPUs (Intel Xeon).", "r²SCAN+rVV10 single point with independent-particle optics (10 atoms, 120 k-points, 1 k-point for the optics, 16 empty bands): 80 s on 4 vCPUs (Intel Xeon).", "Together these used 30 vCPU-minutes."]}}